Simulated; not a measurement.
{"formula": "BiInIrO6", "space_group": "P-31c", "property": "Mössbauer parameters", "of": {"nucleus": "193Ir"}, "method": {"name": "r²SCAN", "program": "dft", "known_error": "These runs use the DFT code's usual PAW data, as the ground state did."}, "notes": ["The hyperfine field rests on the calculated magnetic order, leaves out its orbital and dipolar parts, which can be as large, and isn't given as a value. It has hardly been tested at this nucleus, and may be several times off.", "Spin–orbit coupling is left out, which can move the gradients at and beside Bi, In and Ir. In our tests it moved some heavy elements' by next to nothing, and Bi's in Bi₂Se₃ by over half.", "The gradients are those of the magnetic state, whose order, uneven filling of the orbitals or slight distortion can give a site a gradient or an asymmetry that the structure's symmetry forbids.", "The gradient at Ir depends on how its open d shell is filled, which spin–orbit coupling, left out here, can change. In our tests on four salts of Fe with nearly degenerate d orbitals, the splittings were mostly 1.6 to 3 times too large.", "The remaining notes are on the crystal's structure and ground state.", "Without a U, r²SCAN can turn an insulating oxide or halide with moments into a metal.", "The magnetic orders were compared without spin–orbit coupling, which is strong on Ir, and can change which is lowest.", "r²SCAN can give a metal moments that are too large, or that the real one lacks, and can choose the wrong order."], "caution": "The crystal's structure or ground state is in some doubt; see the notes after the results.", "values": {"sites": {"Ir": {"isomer_shift_mm_per_s": 0.69, "quadrupole_splitting_mm_per_s": 0.78, "Vzz_1e21_V_per_m2": 4.96, "asymmetry": 0.32, "Vzz_axis": "along c", "contact_hyperfine_field_T": null}}}, "structure": {"cell": {"a": 5.416, "c": 9.487}, "sites": [["Bi", "2b", 0, 0, 0], ["In", "2c", "1/3", "2/3", 0.25], ["Ir", "2d", "2/3", "1/3", 0.25], ["O", "12i", 0.0308, 0.3784, 0.6357]], "relaxed_in": "r²SCAN", "starting_structure": "a calculated one from the Alexandria database"}, "ground_state": {"method": "r²SCAN", "program": "dft", "energy_above_hull_meV_per_atom": 60, "magnetic_order": "antiferromagnetic"}, "notes_on_the_results": {"notes": ["The parameters are for atoms at rest. Velocities are for the γ ray of 73 keV. The splitting has the sign of eQVzz, for the ground level's tabulated quadrupole moment Q of +751 mb (Stone, IAEA, INDC(NDS)-0833, 2021).", "At Ir the calculation gives a contact hyperfine field of size 74.6 T.", "By Löwdin's projections in the DFT code, Ir's d orbitals hold 6.58 electrons, and dxy + dx²−y² − (dxz + dyz)/2 − dz² is +0.03, with z along the axis of Vzz. These counts move charge from anions to cations, so they compare only between sites with like neighbours, and to about 0.03 electron. A positive imbalance makes Vzz more positive, but uneven p orbitals, which aren't counted, often outweigh it.", "The isomer shift is against Ir metal, from the density at the nucleus by a straight line that is fitted to the measured shifts of 7 sites. So few sites make the known error itself unsure, and five of them are complex ions, which we calculated in salts of our own choice.", "The remaining notes are on the crystal's structure and ground state.", "A non-collinear magnetic order, of which none was calculated, is likely to be lower.", "Spin–orbit coupling takes the ground state's density of states at the Fermi level from 0.04 to 0.10 per eV per atom."]}, "run_times": {"this_property": ["r²SCAN single point with electric field gradients (36 atoms, 224 k-points, spin-polarised): 1.9 min on 16 vCPUs (Intel Xeon).", "r²SCAN single point with electric field gradients on a coarser k-mesh as a check (36 atoms, 108 k-points, spin-polarised): 57 s on 16 vCPUs (Intel Xeon).", "r²SCAN single point (36 atoms, 180 k-points, spin-polarised): 2.5 min on 16 vCPUs (AMD EPYC).", "Together these used 87 vCPU-minutes."]}}